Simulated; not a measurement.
{"material": "A free film of monoclinic (P2₁/c) Hf0.5Zr0.5O2 with (110) faces, 8 layers of cations thick, at its crystal's own lattice, bare", "series": ["A free film of Hf0.5Zr0.5O2, about 1.5 nm thick, at its crystal's own lattice, bare. What changes is the phase and its face.", "A free film of a compound in the phase monoclinic (P2₁/c) with (110) faces, 8 layers of cations thick, at its crystal's own lattice, bare. What changes is the compound.", "A free film of Hf0.5Zr0.5O2 with faces that come from the fluorite cube's {110}, 8 layers of cations thick, at its crystal's own lattice, bare. What changes is the phase and its face.", "A free film of monoclinic (P2₁/c) Hf0.5Zr0.5O2 with (110) faces, at its crystal's own lattice, bare. What changes is the thickness.", "A free film of monoclinic (P2₁/c) Hf0.5Zr0.5O2 with (110) faces, 8 layers of cations thick, bare. What changes is the strain.", "A free film of monoclinic (P2₁/c) Hf0.5Zr0.5O2 with (110) faces, 8 layers of cations thick, at its crystal's own lattice, with both faces ended alike. What changes is the ending.", "A free film of monoclinic (P2₁/c) Hf0.5Zr0.5O2 with (110) faces, 8 layers of cations thick, at its crystal's own lattice, bare. What changes is the cell, in which a larger one allows more reconstructions."], "method": "Plane-wave PAW DFT in VASP 6.6.1, with static nuclei and a 600 eV cutoff, on a neutral periodic film of Zr8Hf8O32 with 14 Å of vacuum and a dipole correction. It was cut from the crystal's r²SCAN+rVV10 structure (indexed on a cell of 5.109, 5.208 and 5.269 Å at 90.0°, 99.2° and 90.0°), with a face of 5.269 × 7.295 Å at 96.4°. Hf and Zr fill alternate planes, which cross the film. Energies are on a 2×1 k-mesh that is shifted off Γ. Levels are on a 2×2 one with Γ, which can miss a band's edge, and so are HSE06's energies, as differences from r²SCAN+rVV10's. One-shot HSE06 is HSE06's energy and levels on r²SCAN+rVV10's orbitals, without self-consistency. There is no vibrational energy, substrate or electrode. The learned potential PET-MAD, with an electrostatic term of ours, relaxed 474 arrangements of a face on 1 cut between the layers of cations, with the inside held, and then 10 whole films. It also relaxed 1 start made from the forms that like films take at another thickness or strain, in a smaller cell or in a like compound, or from its own with Hf and Zr exchanged. With steps from PET-MAD, r²SCAN+rVV10 relaxed 1 structure. No larger cell was searched, and no other phase unless this film or a like one fell into it. Every atom was free, with no symmetry. The other functionals' values are single points on that structure and on its crystal's. By our own marks, a film keeps its phase if at most a twentieth of its middle layers' bonds break, as few are new, and as vectors they lie within 0.42 Å of the crystal's on average. A bond that moves by over 1.2 Å counts as broken.", "known_errors": ["r²SCAN+rVV10's bare surface energies, as means over Wulff shapes, against 17 measured on oxides, nearly all by calorimetry on powders: 28% off on average (our mark is 25%), and 7 are too large in size; the changes between them are 79% off (mark 50%), and 37 of 49 go the right way. This missed our marks. The measurements disagree too: monoclinic ZrO2 has 3.45 J/m² by its heat of solution (Radha et al., 2009), and 1.93 by that of adsorbing water (Drazin and Castro, 2015).", "r²SCAN+rVV10's shifts of the outer atoms, against 18 from diffraction on TiO2, Al2O3, MgO and ZnO: 64% off on average (our mark is 40%), and 12 are too large in size; 16 of 18 have the right sign. This missed our marks.", "The crystals' ionisation energies in HSE06, one-shot or self-consistent, against 9 from photoemission on oxides and GaN: 7% off on average (our mark is 10%), and 3 are too large in size; the changes between them are 71% off (mark 50%), and 24 of 27 go the right way. This missed our marks.", "A search with twice the effort, from another seed, found a lower form, by over 0.02 J/m², in 0 of 40 bare films that keep their phase. The largest gain was 0.00 J/m², or 0% of their mean surface energy.", "The records give the forms so found, but a film with no such start may have missed as much.", "In PBEsol, Quantum ESPRESSO's energies for each area differ from VASP's by 1.1% on average, in 82 of our bare films.", "On average over the 306 of our bare Hf0.5Zr0.5O2 films that had both, one-shot HSE06 differs from self-consistent HSE06 by 0.2% in the energy for each area, +0.05 eV (+0.6%) in the ionisation energy and +0.13 eV (+2.4%) in the gap."], "thickness_at_the_crystal's_density_nm": 1.45, "r²SCAN+rVV10_phase": "Of the 78 bonds that its middle has as cut, it has broken 0, and it has made 0 new. As vectors they lie 0.10 Å from the crystal's. The coordination there is 6.7. So it keeps its phase.", "energies": {"about": "The film's energy over that of its crystal, for the area of its two faces, so it's their mean.", "surface_energy_J_per_m2": {"r²SCAN+rVV10": 1.804, "r²SCAN": 1.576, "PBEsol": 1.45, "LDA": 1.639, "one-shot HSE06": 1.443, "HSE06": 1.439, "spread_as_percent_of_the_main_value": 20}, "the_compound's_usual_phase": "monoclinic (P2₁/c)", "the_film's_energy_over_that_phase's_crystal_meV_per_cation": {"r²SCAN+rVV10": 538.1, "r²SCAN": 469.9, "PBEsol": 432.4, "LDA": 488.7, "one-shot HSE06": 430.2, "HSE06": 429.0}, "its_own_crystal's_part_of_that_meV_per_cation": {"r²SCAN+rVV10": 0.4, "r²SCAN": 0.3, "PBEsol": 0.1, "LDA": 0.3, "one-shot HSE06": 0.1, "HSE06": 0.1}}, "r²SCAN+rVV10_stress": {"about": "The film's stress beyond its crystal's, as the mean of its two faces. It's positive where a face would shrink, and x is along the cell's first axis.", "surface_stress_N_per_m": {"xx": -2.57, "yy": 1.6, "xy": 0.22}}, "levels_eV": {"the_top's_vacuum_over_the_bottom's": {"r²SCAN+rVV10": -0.05, "r²SCAN": -0.05, "PBEsol": -0.04, "LDA": -0.02, "HSE06": -0.03}, "about_the_edges": "Against the vacuum beside each face. The film's own edges are its last filled and first empty levels, wherever in the film they lie. The crystal's edges are those of the bulk, placed by the mean potential at the middle layers' cations, so they leave out surface states and confinement.", "the_film's_own_edges": {"r²SCAN+rVV10": {"top": {"ionisation_energy": 5.93, "electron_affinity": 1.8}, "bottom": {"ionisation_energy": 5.97, "electron_affinity": 1.84}, "gap": 4.13}, "one-shot HSE06": {"top": {"ionisation_energy": 6.67, "electron_affinity": 1.44}, "bottom": {"ionisation_energy": 6.72, "electron_affinity": 1.49}, "gap": 5.23}, "HSE06": {"top": {"ionisation_energy": 6.62, "electron_affinity": 1.53}, "bottom": {"ionisation_energy": 6.64, "electron_affinity": 1.56}, "gap": 5.09}}, "the_crystal's_edges": {"r²SCAN+rVV10": {"top": {"ionisation_energy": 6.11, "electron_affinity": 1.79}, "bottom": {"ionisation_energy": 6.16, "electron_affinity": 1.83}, "gap": 4.32}, "one-shot HSE06": {"top": {"ionisation_energy": 6.84, "electron_affinity": 1.34}, "bottom": {"ionisation_energy": 6.89, "electron_affinity": 1.38}, "gap": 5.5}, "HSE06": {"top": {"ionisation_energy": 6.77, "electron_affinity": 1.37}, "bottom": {"ionisation_energy": 6.8, "electron_affinity": 1.39}, "gap": 5.41}}}, "r²SCAN+rVV10_structure": {"about": "Coordinations are Hoppe's effective ones, with their weighted bond lengths. An anion's charge is Bader's, with its hydrogens'. A face's anions are those down to 1.2 Å under its outer layer of cations.", "space_group_within_0.05_A": "P1", "its_cut_leaves_two_like_faces": true, "the_crystal": {"coordination": 6.7, "bond_A": 2.134, "bader_charge_e": 2.66, "anions": ["4 O on 3 cations at 2.09 Å, -1.31 e", "4 O on 4 cations at 2.20 Å, -1.36 e"]}, "layers_of_cations_from_the_top": {"coordination": [5.3, 6.5, 6.7, 6.7, 6.7, 6.7, 6.5, 5.3], "bond_A": [2.072, 2.129, 2.125, 2.131, 2.131, 2.125, 2.129, 2.07], "bader_charge_e": [2.58, 2.64, 2.66, 2.66, 2.66, 2.66, 2.64, 2.59]}, "spacings_between_them_A": [1.268, 2.264, 1.431, 2.175, 1.432, 2.268, 1.259], "their_changes_from_the_crystal's_percent": [-16.2, 7.3, -5.4, 3.0, -5.3, 7.4, -16.7], "each_face's_anions_and_any_foreign_ones_inside": {"top": ["1 O on 2 cations at 1.99 Å, -1.24 e", "4 O on 3 cations at 2.11 Å, -1.31 e"], "bottom": ["1 O on 2 cations at 1.98 Å, -1.25 e", "4 O on 3 cations at 2.11 Å, -1.31 e"]}, "cell_A": [[5.269, 0.0, 0.0], [-0.817, 7.249, 0.0], [0.0, 0.0, 27.0]], "fractional_positions": {"O": "0.3675 0.5163 0.7402; 0.8921 0.5317 0.7379; 0.4962 0.9238 0.7354; 0.0188 0.0164 0.7274; 0.7579 0.2572 0.6848; 0.2717 0.3205 0.6649; 0.8956 0.7427 0.6624; 0.3890 0.7308 0.6582; 0.4724 0.0343 0.6090; 0.9756 0.0475 0.6058; 0.6110 0.4444 0.6034; 0.1245 0.5269 0.5809; 0.8296 0.7667 0.5539; 0.3435 0.8535 0.5315; 0.9818 0.2447 0.5265; 0.4842 0.2520 0.5250; 0.5538 0.5527 0.4742; 0.0560 0.5606 0.4725; 0.6992 0.9533 0.4692; 0.2135 0.0436 0.4461; 0.9200 0.2840 0.4183; 0.4324 0.3631 0.3970; 0.0619 0.7584 0.3935; 0.5649 0.7701 0.3905; 0.6482 0.0740 0.3415; 0.1432 0.0629 0.3373; 0.7692 0.4896 0.3348; 0.2808 0.5527 0.3145; 0.0296 0.7979 0.2730; 0.5512 0.8767 0.2651; 0.1423 0.2743 0.2617; 0.6701 0.2870 0.2598", "Hf": "0.0794 0.3010 0.7258; 0.6144 0.5072 0.6801; 0.1640 0.8050 0.5970; 0.7021 0.0170 0.5436; 0.2515 0.3190 0.4629; 0.7819 0.5333 0.4101; 0.3466 0.8319 0.3255; 0.8657 0.0488 0.2789", "Zr": "0.1728 0.7583 0.7222; 0.6913 0.9757 0.6740; 0.2548 0.2748 0.5893; 0.7860 0.4898 0.5368; 0.3347 0.7908 0.4564; 0.8736 0.0031 0.4031; 0.4216 0.3010 0.3197; 0.9564 0.5090 0.2730"}}, "run_times": ["a crystal's r²SCAN+rVV10 relaxation in VASP, with steps from PET-MAD, 2 runs (12 atoms): 255 to 263 s each on 16 vCPUs (AMD EPYC).", "a search of the faces with the learned potential PET-MAD, 2 runs (48 atoms): 259 to 356 s each on 16 vCPUs (AMD EPYC, Intel Xeon).", "a film's r²SCAN+rVV10 relaxation in VASP, with steps from PET-MAD (48 atoms): 281 s on 16 vCPUs (Intel Xeon).", "relaxations with the learned potential PET-MAD (48 atoms): 29 s on 8 vCPUs (AMD EPYC).", "a film's single points in VASP, in r²SCAN+rVV10, r²SCAN, PBEsol and the LDA, with Bader's charges by critic2 (48 atoms): 765 s on 16 vCPUs (AMD EPYC).", "a film's one-shot HSE06 single point in VASP, after one in r²SCAN+rVV10 (48 atoms): 810 s on 16 vCPUs (AMD EPYC).", "a film's HSE06 single point in VASP, after one in r²SCAN+rVV10 (48 atoms): 5,384 s on 32 vCPUs (AMD EPYC).", "a crystal's single points in VASP, in r²SCAN+rVV10, r²SCAN, PBEsol and the LDA, with Bader's charges by critic2 (12 atoms): 167 s on 8 vCPUs (AMD EPYC).", "a crystal's one-shot HSE06 single point in VASP, after one in r²SCAN+rVV10, 3 runs (12 atoms): 180 to 282 s each on 8 vCPUs (AMD EPYC).", "a crystal's HSE06 single point in VASP, after one in r²SCAN+rVV10, 3 runs (12 atoms): 856 to 929 s each on 32 vCPUs (AMD EPYC).", "a crystal's single points in VASP, in r²SCAN+rVV10, r²SCAN, PBEsol and the LDA, with Bader's charges by critic2, 2 runs (12 atoms): 261 to 322 s each on 16 vCPUs (AMD EPYC)."]}